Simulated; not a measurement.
{"formula": "BaBi2", "space_group": "P2_1/m", "property": "relaxed structure and formation energy", "method": {"name": "r²SCAN+rVV10", "program": "dft", "known_error": "On compounds with a large volume per atom in our tests, it missed measured formation enthalpies by 0.06 eV per atom and volumes by 1.7% on average. Its competing phases and elements may have used any of our builds. Put on one zero, their energies agreed within 0.13 meV per atom in nine of ten, but about one magnetic run in fifty ended in another state."}, "notes": ["A learned potential took the relaxation's first steps, and DFT finished it. No distortion of lower symmetry was looked for, except any that an order of spins or orbitals brings, so the crystal may be unstable against one.", "The values with spin–orbit coupling rest on a further run, with no atom moved. All the others leave it out.", "The hull is built from a list of measured and predicted phases of these elements, in the same method. Most of those were relaxed by a learned potential and then loosely by DFT, which in a few left the potential's cell as it was.", "Without spin–orbit coupling, which lowers free atoms of Tl, Pb, Bi and Po, the cohesive energy is too high.", "The states at the Fermi level are averaged over about 0.1 eV.", "A label such as Bi1 counts that element's sites, in the structure's order.", "The formation energy is relative to bcc Ba and rhombohedral Bi."], "caution": "Some of these results are doubtful; see the notes after them.", "values": {"formation_energy_eV_per_atom": -0.817, "energy_above_hull_meV_per_atom": 0, "cohesive_energy_eV_per_atom": 3.26, "band_gap_eV": 0.0, "states_at_fermi_level_per_eV_per_atom": 0.12, "unenhanced_sommerfeld_coefficient_mJ_per_K2_per_mol_of_atoms": 0.28, "density_g_per_cm3": 8.22, "volume_Å3_per_atom": 37.38, "magnetic_order": "none", "formation_energy_with_spin_orbit_eV_per_atom": -0.823, "band_gap_with_spin_orbit_eV": 0.0, "states_at_fermi_level_with_spin_orbit_per_eV_per_atom": null, "dimensions_of_bonding": 3, "is_polar": false, "nearest_neighbours_Å": {"Bi–Bi": 3.08, "Ba–Bi": 3.6}, "neighbours": {"Ba": "10 Bi at 3.60 to 3.97 Å and 2 Ba at 4.47 Å", "Bi1": "2 Bi at 3.11 Å (96° apart) and 6 Ba at 3.60 to 3.97 Å", "Bi2": "2 Bi at 3.08 Å (97° apart) and 4 Ba (1 at 3.60, 1 at 3.67 and 2 at 3.76 Å)"}, "lowest_mixture_of_other_formulas": [{"formula": "Ba3Bi5", "space_group": "Fdd2", "share_of_atoms": 0.889, "formation_energy_eV_per_atom": -0.898, "structure_is_from": "Alexandria"}, {"formula": "Bi", "share_of_atoms": 0.111}], "energy_above_that_mixture_meV_per_atom": -19}, "structure": {"cell": {"a": 5.268, "b": 4.604, "c": 9.479, "beta": 102.7}, "sites": [["Ba", "2e", 0.0828, 0.25, 0.207], ["Bi", "2e", 0.4546, 0.25, 0.8871], ["Bi", "2e", 0.6814, 0.25, 0.4776]], "relaxed_in": "r²SCAN+rVV10", "before_relaxation": {"source": "a calculated one, made by putting other elements into a structure from the Materials Project or the Crystallography Open Database and relaxing it with the learned potential PET-OMat", "space_group": "P2_1/m", "cell": {"a": 5.286, "b": 4.688, "c": 9.718, "beta": 103.51}, "sites": [["Ba", "2e", 0.0849, 0.25, 0.2057], ["Bi", "2e", 0.4577, 0.25, 0.8896], ["Bi", "2e", 0.6882, 0.25, 0.4809]]}}, "notes_on_the_results": {"notes": ["Learned potentials relaxed some other structures of this formula and put them higher, and DFT didn't calculate them, so one may still be lower. The nearest is in space group Cmcm, and is estimated to lie about 30 meV per atom higher.", "The relaxed crystal is itself among the listed phases, one built by analogy with a form of BaSb₂.", "No moments survive from a start with parallel spins.", "It has no gap, as the valence and conduction bands overlap, by at least 0.44 eV.", "With spin–orbit coupling it has no gap, as the valence and conduction bands overlap by at least 0.33 eV. Without it there is none, as they overlap by at least 0.44 eV. The two overlaps come from different k-points, so a change in them needn't all be the coupling's.", "No value is given for the states at the Fermi level with spin–orbit coupling, since the states vary too steeply with energy there for an average to describe them."]}, "run_times": {"relaxation_and_ground_state": ["r²SCAN+rVV10 single point, 3 runs (6 atoms): from 13 s (40 k-points, spin-polarised) to 18 s (144 k-points, spin-polarised, light settings) on 4 vCPUs (Intel Xeon), summing to 44 s.", "r²SCAN+rVV10 relaxation, 2 runs (6 atoms): 36 s (168 k-points, 8 steps) and 73 s (450 k-points, 5 steps) on 4 vCPUs (Intel Xeon).", "r²SCAN+rVV10 single point with band energies, 3 runs (6 atoms, 224 k-points): from 16 s (bands at 31 k-points) to 79 s (bands at 300 k-points) on 4 vCPUs (Intel Xeon), summing to 2.0 min.", "r²SCAN+rVV10 single point with density of states (6 atoms, 105 k-points, 840-point k-mesh for the density of states): 15 s on 4 vCPUs (Intel Xeon 6975P-C).", "r²SCAN+rVV10+SOC single point with density of states (6 atoms, 105 k-points, 840-point k-mesh for the density of states): 40 s on 16 vCPUs (AMD EPYC).", "r²SCAN+rVV10+SOC single point with band energies (6 atoms, 105 k-points, bands at 14 k-points): 26 s on 4 vCPUs (Intel Xeon Platinum 8488C).", "Together these used 32 vCPU-minutes."]}}